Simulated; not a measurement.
{"property": "capture of carriers at a defect's level", "host": "α-Al₂O₃", "formula": "Al2O3", "space_group": "R-3c", "defect": "Si on a site of Al next to an interstitial H", "symbol": "Si_Al–H_i", "level": "(+2/+1)", "method": "Every value is calculated by DFT, and not measured, in our plane-wave PAW DFT code. Each is under its method's name: the screened hybrid HSE06; DD-r²SCAN, which is r²SCAN with a share of 1/ε∞ = 0.322 of unscreened exact exchange; the middle-range hybrid HISS; or plain r²SCAN, whose gap is too narrow. The cell has 190 sites, on r²SCAN's lattice, with one mean-value k-point and smooth cutoffs centred on 510 eV (HSE06 and HISS) and 540 eV (DD-r²SCAN and r²SCAN). Each charge's start came from a search of many sites, shapes and spins in r²SCAN and HSE06, on an earlier build. HSE06 relaxed those starts. To find two states that a downhill path joins, one charge's structure is then given the other charge and relaxed. Each method relaxed both states at those spins, and followed each along the line through the minima, with closed shells kept unpolarised. Lower electronic states were searched for at both minima's structures, and not at the other points. The points take a looser SCF tolerance than the default, which moved a test's energy by under 0.2 meV. Where the carrier leaves its orbital on the defect, the difference of the two curves is extended as a straight line. Levels have Kumagai and Oba's correction (Phys. Rev. B 89, 195205), and count from that method's own band edges. The ions beyond the cell are added, as a second vibration that a point charge displaces, to the relaxation energies, Huang–Rhys factors, light, barriers and cross-sections. Cross-sections follow Alkauskas, Yan and Van de Walle (Phys. Rev. B 90, 075202), on each method's anharmonic curves. All take HSE06's electron–phonon coupling with the bands within 26 meV of the edge, uncorrected for the cell's charge, and a point charge's Sommerfeld factor at HSE06's harmonic mean mass. That analysis is by our own code. There is no spin–orbit coupling, dispersion term, vibrational entropy or narrowing of the gap by vibrations.", "lab_check": {"result": "This kind missed most of the marks that were set before it was compared with measurements. Only its levels passed. The figures are HSE06's, mostly for Si, Ge and GaN, and no gate oxide or silicon nitride was checked.", "levels": "Passed in HSE06 and DD-r²SCAN, and missed in the other two. 55 of 57 were found, and missed by 0.13 eV on average (10% of the gap), and by up to 0.67. DD-r²SCAN's missed by 0.13, HISS's by 0.18 and r²SCAN's by 0.28. Differences within a host missed by 0.14 eV, which is 90% of their mean size, though those over 0.2 eV had the right sign in 93% of pairs. The only three in oxides (Ga₂O₃ and ZnO) were all about 0.4 eV too shallow (34 to 71% of their depth). HSE06's gaps of GaN and AlN are 8% too narrow, and the other hybrids' 5 to 16% too wide. Oxides' gaps may be further off.", "relaxation_energies": "Missed. 20 were too large by 0.17 eV on average (53% of the measured mean), as an offset and not a factor, and the other hybrids' were larger still. In GaN about 0.07 eV of that comes from how the measured ones are defined. Changes within a host were good to 28%, and those over 0.1 eV had the right sign in 96% of pairs. Ten phonon energies were 37% too low, largely as they leave out the ions beyond the cell.", "light": "Missed. All 16 energies were too low, by 0.45 eV on average (17%; DD-r²SCAN's missed by 12% and HISS's by 11%) and by up to 1.3 in ZnO, though changes over 0.2 eV within a host all had the right sign. Ten widths in GaN were within 11% on average, but their order was unreliable.", "cross_sections": "Missed badly. 30 of 44 got a value. The 16 that release under three times their relaxation energy were off by a median factor of 10, and by up to 10⁵. The other 14 were off by a median factor of about 6,000, and by up to 10¹⁰ or more, nearly all too low, as were all 7 at attractive centres.", "barriers": "Missed. The cross-sections' own had a value for only 11, which missed by 0.02 eV on average, or as much as their size. Of the 16 classical barriers on the curves, 8 were under 0.1 eV, and the rest were 0.12 to 2.3 eV. So a high barrier or a small cross-section here doesn't show that the real capture is slow."}, "known_error": "A random sample, of 69 levels of 25 defects, was repeated in HSE06 in a cell about twice as large, at one k-point. In gaps over 2 eV the levels moved by 0.3% of the gap on average, the relaxation energies by 1.5% of their mean and the barriers by 5% of theirs. In narrower gaps those were 1.3%, 7% and 27%, the last mostly in a few cases. Cross-sections typically moved under twofold, but at worst by over 10⁵ (in Ge). By the later, fuller set of those repeats, about one in nine distances between the minima, and one in seven Huang–Rhys factors, moved by 10% or more. Searching 26 crossings in all coordinates changed their barriers by about 20% of their mean, and lowered 5 by over 0.1 eV. In a small cell, VASP's HSE06 repeated 172 sums of the two relaxation energies to 0.3% of their mean in the wider gaps, and to 0.5% in the narrower. In one more it ended in another electronic state, and was 55% higher. A barrier that rests on an extended curve is rough. Searching 61 defects again, with three times the random moves, found a lower state at 7 of their 183 stable charges (4%).", "definitions": "Q is the mass-weighted distance along the straight line from the higher charge's minimum (x = 0) to the lower's (x = 1). A charge's relaxation energy is its energy at the other's structure above its own minimum. Its phonon energy is from the cell's curvature along Q about that minimum, and its Huang–Rhys factor counts the phonons in its relaxation. A barrier on the curves is the least classical energy at which the two states meet, with the carrier at its band's edge. Tunnelling or a crossing off the line can make a real activation energy far lower, and a repulsive centre's field adds to it. Marcus's is (released − λ)²/4λ, for the mean relaxation energy λ, where the two are within twofold. A capture is inverted if it releases more than the final charge's relaxation energy. Light's energies are vertical ones, between the level and that band's edge. They're given where they lie in the gap and both charges keep the carrier on the defect, and don't show that it glows. A width is at half height, for a Gaussian. It takes one vibration along the line for all those in the cell, and so is narrower than they would give wherever soft and stiff ones both take part. A cross-section is for direct capture by many phonons alone, into one final structure, and is the coefficient over √(3kT/m), with the density-of-states mass. It leaves out capture through excited or hydrogen-like states, other vibrations, Auger capture and light, so a real one can be far larger. The carrier is taken to be in its band, though many oxides trap holes by themselves. A host's atom between the sites, with an empty site beside it, has sometimes just swung aside by about 1 Å, with its bonds whole. A small v is a vacancy.", "notes_with_values_in_HSE06_unless_they_name_another_method": ["Some of these results are doubtful; see the notes after them."], "band_gap_eV": {"HSE06": 8.11, "DD-r²SCAN": 10.15, "HISS": 9.45, "r²SCAN": 7.15}, "level_above_valence_band_eV": {"HSE06": 5.81, "DD-r²SCAN": 6.85, "HISS": 6.54, "r²SCAN": 4.84}, "distance_between_the_minima_u½Å": {"HSE06": 2.18, "DD-r²SCAN": 2.18, "HISS": 2.18, "r²SCAN": 2.18}, "longest_move_of_an_atom_Å": {"HSE06": 1.02, "DD-r²SCAN": 1.02, "HISS": 1.02, "r²SCAN": 1.02}, "part_of_each_relaxation_energy_from_ions_beyond_the_cell_eV": 0.39, "states": [{"charge": 2, "net_spin_μB": 0, "structure_in_HSE06": "One H lies between the sites, with 1 O at 0.99 Å. One Si lies on a 6-fold site of Al, with 6 O at 1.76 to 1.87 Å. Those two atoms are 4.54 Å apart.", "relaxation_energy_eV": {"HSE06": 4.32, "DD-r²SCAN": 4.68, "HISS": 4.76, "r²SCAN": 4.0}, "phonon_energy_meV": {"HSE06": 168, "DD-r²SCAN": 180, "HISS": 179, "r²SCAN": 165}, "Huang_Rhys_factor": {"HSE06": 27.0, "DD-r²SCAN": 28.0, "HISS": 28.0, "r²SCAN": 26.0}}, {"charge": 1, "net_spin_μB": 1, "structure_in_HSE06": "One H lies between the sites, with 2 Al at 1.91 to 1.96 Å and 6 O at 2.01 to 2.06 Å. One Si lies on a 6-fold site of Al, with 6 O at 1.76 to 1.88 Å. Those two atoms are 3.61 Å apart.", "relaxation_is_a_rough_one_from_an_extended_curve_in": "HSE06, DD-r²SCAN, HISS and r²SCAN", "relaxation_energy_eV": {"HSE06": 4.28, "DD-r²SCAN": 4.55, "HISS": 4.6, "r²SCAN": 4.19}, "phonon_energy_meV": {"HSE06": 74, "DD-r²SCAN": 75, "HISS": 76, "r²SCAN": 74}, "Huang_Rhys_factor": {"HSE06": 56.0, "DD-r²SCAN": 59.0, "HISS": 59.0, "r²SCAN": 55.0}}], "electron_capture": {"reaction": "Si_Al–H_i(+2) + e⁻ → Si_Al–H_i(+1)", "centre": "attractive", "energy_released_eV": {"HSE06": 2.3, "DD-r²SCAN": 3.3, "HISS": 2.91, "r²SCAN": 2.31}, "barrier_rests_on_an_extended_curve_in": "HSE06, DD-r²SCAN, HISS and r²SCAN", "Marcus's_barrier_eV": {"HSE06": 0.23, "DD-r²SCAN": 0.09, "HISS": 0.17, "r²SCAN": 0.19}, "absorbed_light_that_frees_the_carrier_eV": {"HSE06": 6.62, "DD-r²SCAN": 7.98, "HISS": 7.67, "r²SCAN": 6.31}, "doubts_on_the_cross_section": "An attractive centre often captures much faster through its hydrogen-like states.", "direct_multiphonon_cross_section_at_300_K_cm²": {"HSE06": 3.9e-17, "DD-r²SCAN": 8.4e-15, "HISS": 6.6e-16, "r²SCAN": 6.3e-17}, "its_range_among_the_hybrids_in_decades": 2.3, "in_HSE06": {"coupling_eV_per_u½Å": 0.049, "coupling_taken_at": "Si_Al–H_i(+1)", "Sommerfeld_factor_at_300_K": 20.0, "coefficient_at_300_K_cm³_per_s": 7.3e-10, "cross_section_cm²": {"150 K": 6.8e-17, "450 K": 4.6e-17}, "its_activation_energy_near_300_K_eV": -0.01}}, "hole_capture": {"reaction": "Si_Al–H_i(+1) + h⁺ → Si_Al–H_i(+2)", "centre": "repulsive", "energy_released_eV": {"HSE06": 5.81, "DD-r²SCAN": 6.85, "HISS": 6.54, "r²SCAN": 4.84}, "barrier_on_the_curves_eV": {"HSE06": "not found, as the level stops moving", "DD-r²SCAN": "not found, as the level stops moving", "HISS": "not found, as the level stops moving", "r²SCAN": "not found, as the level stops moving"}, "Marcus's_barrier_eV": {"HSE06": 0.13, "DD-r²SCAN": 0.27, "HISS": 0.19, "r²SCAN": 0.03}, "emitted_light_eV": {"HSE06": 1.49, "DD-r²SCAN": 2.17, "HISS": 1.78, "r²SCAN": 0.84}, "no_cross_section": "The curves give none."}, "agreement_between_methods": {"the_level_lies": {"in the gap's upper half": "HSE06, DD-r²SCAN, HISS and r²SCAN"}, "the_electron's_capture_is": {"not inverted": "HSE06, DD-r²SCAN, HISS and r²SCAN"}, "the_hole's_capture_is": {"inverted": "HSE06, DD-r²SCAN, HISS and r²SCAN"}, "range_of_λ_among_the_hybrids_as_percent_of_its_mean": 8}, "atoms_in_HSE06": {"orbital_that_takes_the_carrier": "By Löwdin's projections at x = 0.44 and one k-point, which can make like atoms differ, it has 48% on H1 (mostly s), 18% on O1 (mostly p) and 7% on O2 (mostly p), and 1% on the half of the atoms that is furthest from the defect.", "bonds_and_near_distances_that_change_most_Å_from_+2_to_+1": ["O1–H1 0.990 → 2.037", "O1–Al4 2.196 → 1.953", "O1–Al1 2.175 → 1.982", "O2–Al5 2.076 → 1.945", "Al2–O12 1.850 → 1.962", "O13–Al3 1.881 → 1.965"], "columns": "atom | place at x = 0, in Å from the defect's middle | move to x = 1, in Å | moments at x = 0 and 1, in μB | Bader charges likewise", "nearest_atoms": ["H1 | 1.66 -0.83 -1.30 | -0.94 0.28 0.28 | 0.00 0.41 | 0.62 -0.08", "Si1 | -1.66 0.83 1.30 | 0.00 0.00 0.01 | 0.00 0.00 | 3.30 3.30", "O1 | 2.25 -0.57 -2.06 | 0.17 -0.08 -0.10 | 0.00 0.06 | -1.55 -1.71", "O2 | 1.49 -1.96 -0.02 | 0.00 -0.10 0.09 | 0.00 0.07 | -1.70 -1.71", "O3 | -2.50 -0.47 2.14 | -0.01 0.00 0.01 | 0.00 0.00 | -1.71 -1.71", "O4 | -2.35 2.21 2.15 | 0.00 0.00 0.00 | 0.00 0.00 | -1.71 -1.71", "O5 | -0.11 0.75 2.15 | 0.00 0.00 0.00 | 0.00 0.00 | -1.71 -1.71", "O6 | -3.06 0.83 0.08 | -0.01 0.01 0.00 | 0.00 0.00 | -1.71 -1.71", "O7 | -0.94 2.05 0.08 | 0.00 0.00 0.00 | 0.00 0.00 | -1.71 -1.71", "O8 | -0.94 -0.39 0.08 | -0.05 -0.01 0.03 | 0.00 0.05 | -1.71 -1.70", "Al1 | 3.22 -2.00 -0.74 | -0.10 0.07 -0.07 | 0.00 0.01 | 2.58 2.59", "Al2 | 0.62 -0.51 -3.10 | 0.11 -0.03 0.12 | 0.00 0.06 | 2.59 2.59", "O9 | 1.64 0.84 0.04 | 0.02 0.03 0.02 | 0.00 0.07 | -1.72 -1.71", "O10 | -0.19 -1.88 -2.13 | -0.03 -0.06 -0.01 | 0.00 0.07 | -1.72 -1.71", "Al3 | 3.14 0.92 -1.24 | -0.02 -0.08 -0.05 | 0.00 0.01 | 2.59 2.59", "O11 | -0.01 0.94 -2.14 | -0.01 0.03 -0.01 | 0.00 0.06 | -1.72 -1.71", "Al4 | 3.11 -1.99 -3.50 | 0.00 0.07 0.04 | 0.00 0.00 | 2.59 2.59", "Al5 | 0.73 -3.31 1.37 | 0.01 0.00 0.00 | 0.00 0.00 | 2.59 2.59", "O12 | -0.76 -0.56 -4.33 | 0.03 0.01 0.04 | 0.00 0.00 | -1.73 -1.72", "O13 | 3.85 2.10 0.05 | 0.00 0.00 -0.01 | 0.00 0.00 | -1.73 -1.72"]}, "curves_in_HSE06": {"columns": "x | Q in u½Å | the cell's energy in eV above its own minimum, of Si_Al–H_i(+2) | of Si_Al–H_i(+1). Brackets mark a point that the curve leaves out, as one charge's electrons are changing their state there or before it, and a dash one that wasn't obtained.", "points": ["-0.36 | -0.78 | 2.526 | (4.614)", "-0.26 | -0.57 | 1.389 | (3.480)", "-0.18 | -0.39 | 0.615 | (2.705)", "-0.10 | -0.22 | 0.192 | (2.279)", "0.00 | 0.00 | 0.000 | (2.071)", "0.11 | 0.24 | 0.181 | (2.174)", "0.22 | 0.48 | 0.620 | (2.119)", "0.33 | 0.73 | 1.183 | 1.624", "0.44 | 0.97 | 1.775 | 1.095", "0.56 | 1.21 | 2.338 | 0.671", "0.67 | 1.45 | 2.842 | 0.362", "0.78 | 1.69 | 3.273 | 0.156", "0.89 | 1.94 | 3.633 | 0.038", "1.00 | 2.18 | 3.927 | 0.000", "1.21 | 2.64 | 4.352 | 0.136", "1.45 | 3.15 | 4.704 | 0.609", "1.67 | 3.64 | 5.015 | 1.426", "1.89 | 4.11 | 5.382 | 2.622"]}, "host_crystal": {"primitive_cell_Å": ["-4.7596 0.0000 0.0000", "2.3798 -4.1219 0.0000", "-2.3798 1.3740 4.3321"], "supercell_matrix": [[-2, -3, -1], [0, 2, -1], [3, 0, -1]], "nearest_image_Å": 12.7, "means_over_directions_in_r²SCAN": {"optical_permittivity": 3.1, "static_permittivity": 10.1, "mean_longitudinal_optical_phonon_meV": 108}, "masses_of_one_band_and_valley_in_HSE06": {"electron": {"density_of_states": 0.38, "harmonic_mean": 0.38}, "hole": {"density_of_states": 2.1, "harmonic_mean": 0.9}}}, "notes_on_the_results": {"notes_with_values_in_HSE06_unless_they_name_another_method": ["In Si_Al–H_i(+2) the parts have moved apart.", "Si_Al–H_i(+1) is never the lowest charge (a negative U), by at least 0.65 eV: +2 and 0 are equal at 5.04 eV from the valence band's edge.", "In the search for starts this pair at +2 lay above its separated parts at every Fermi level, so there it isn't bound, and would last only while they can't move.", "When the search's Si_Al–H_i(+2), which is 0.13 eV above the lowest, was given an electron, a carrier stayed spread over the cell as it relaxed.", "In HSE06, DD-r²SCAN, HISS and r²SCAN the level stops moving along the line before it reaches the valence band. An excited state, which an extended curve may follow, or other motions could still take it there, so this doesn't show that holes are captured slowly.", "In HSE06, DD-r²SCAN, HISS and r²SCAN an atom moves by over 0.6 Å, so one straight vibration describes the change only roughly."]}, "run_times": ["HSE06 relaxation and search for lower electronic states in our DFT code, 4 runs (191 atoms): 18 to 21 s each on one H100.", "HSE06 in our DFT code: both charges' relaxations, the points of both curves, and the searches for lower electronic states (191 atoms): 176 s on one H100.", "HSE06 relaxation of the perfect supercell, and band edges in the primitive cell, in our DFT code (190 atoms): 22 s on one H200.", "HSE06 electron–phonon couplings with the band edges in our DFT code (191 atoms): 79 s on one H100.", "DD-r²SCAN in our DFT code: both charges' relaxations, the points of both curves, and the searches for lower electronic states (191 atoms): 224 s on one H100.", "DD-r²SCAN relaxation of the perfect supercell, and band edges in the primitive cell, in our DFT code (190 atoms): 14 s on one H200.", "HISS in our DFT code: both charges' relaxations, the points of both curves, and the searches for lower electronic states (191 atoms): 233 s on one H100.", "HISS relaxation of the perfect supercell, and band edges in the primitive cell, in our DFT code (190 atoms): 28 s on one H200.", "r²SCAN in our DFT code: both charges' relaxations, the points of both curves, and the searches for lower electronic states (191 atoms): 708 s on 32 vCPUs (AMD EPYC 9755).", "r²SCAN relaxation of the perfect supercell, and band edges in the primitive cell, in our DFT code (190 atoms): 12 s on 32 vCPUs (AMD EPYC)."]}